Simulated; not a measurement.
{"material": "Ti₅Si₃ on GaAs(110)", "family": "semiconductors under one contact", "design": {"semiconductor": "GaAs", "face": "(110)", "contact": "Ti5Si3"}, "name": "Ti₅Si₃ on GaAs(110)", "semiconductor": "GaAs", "semiconductor_face": "(110)", "contact": "Ti5Si3", "contact_structure": "Mn₅Si₃ type", "contact_space_group": "P6_3/mcm", "spin": "none, so any magnetic order is left out", "terminating_element": null, "segregated_element": null, "method": "Periodic cells of alternating semiconductor and contact, each with two interfaces and its own orientation of the contact, which takes the strain. The learned potential PET-MAD chose each cell's endings and arrangement. Our DFT code then relaxed all but the semiconductor's middle in r²SCAN (PAW, 480 eV). A barrier joins r²SCAN's Fermi level to the bulk's HSE06 band edges through the electrostatic potential in that middle, with spin–orbit coupling in the valence edge. It and the interface energy are means of the cell's two interfaces. The interface energy is against the bulk semiconductor and the strained contact, whose strain energy is the learned potential's, at the chemical potentials given, and against the pure element for any added atoms. A relaxation has settled once its forces are under 0.12 eV/Å and the next step promises under 0.03 eV, or once they are under 0.35 eV/Å and two steps have gained under 0.03 eV.", "check_against_measurements": {"summary": "The calculated electron barriers were compared with 84 published values, for cleanly laid metals and a few silicides on 16 semiconductors, and their difference between two semiconductors under one contact was 0.42 eV off (root mean square), or 0.38 eV without two partly finished cases. Diamond, SiC, GaN and ZnO were then set aside, as their barriers had been 0.6 to 1.2 eV off in separate checks of changing the contact, and on the other eleven it was 0.30 eV off, against 0.58 eV for predicting none, with barriers that were 0.16 eV too low on average, and nearly 0.4 eV on ZnS, ZnTe and CdTe. The difference between two contacts on one III–V crystal was worse than predicting none, and so was that between two nitrides or other such compounds on Si or Ge. On Ge, counting a later comparison, six of the seven contacts that were calculated under 0.35 eV measure 0.49 to 0.60. The ordered alloys, InAs, GaSb, AlSb, AlP, BP, BAs, BeTe, CdSe, the polar faces of CdS, compound contacts on any of these but Si and Ge, hole barriers, interface energies and the effect of changing the face are unchecked.", "properties": {"electron barrier": {"bar": "missed, with an error in a change of 0.42 eV, against a bar of 0.40 and 1.50 for predicting no change, once two partly finished cases are counted", "least_change_taken_as_resolved": "0.45 eV"}}, "failed": {"a barrier's change between two contacts on one III–V crystal": "an error in a change of 0.22 eV, against a bar of 0.40 and 0.17 for predicting no change", "a barrier's change between two nitrides or other such compounds on Si or Ge": "an error in a change of 0.36 eV, against a bar of 0.40 and 0.26 for predicting no change"}}, "notes": ["arsenic's chemical potential is against its layers as r²SCAN relaxed them, which lie much further apart than in grey arsenic", "every interface is clean and at 0 K; the search lets the outer 3 to 4 Å of each crystal mix, which for a reactive metal can take up most or all of the contact, as that may be only 11 Å thick", "the search is short and can miss the lowest arrangement, and the barriers have no image lowering or band bending", "the k-mesh is shifted to leave out the zone's centre, so states at a band's very edge aren't sampled; a negative barrier means that the Fermi level lies in the band, and its size is rough", "VASP supplied the band edges' small steps from the k-mesh to the true extrema, and the spin–orbit shift"], "caution": "Some of these results are doubtful; see the notes after them.", "electron_barrier_eV": 0.38, "hole_barrier_eV": 0.84, "hse06_band_gap_eV": 1.23, "interface_energy_J_per_m2": 0.84, "values_are": "means over the cells", "cells_without_a_result": 0, "barrier_standard_error_eV": 0.18, "barrier_standard_error_is": "from the difference between a cell's two interfaces", "chemical_potentials_against_the_elements_eV": {"Ga": -0.45, "As": -0.45, "Ti": -0.65, "Si": -1.08}, "cells": [{"contact_face": "(10-10)", "contact_strains_percent": [-3.9, -6.7], "area_angstrom2": 68.2, "formula": "As43Ga40Si24Ti51", "electron_barrier_eV": 0.38, "hole_barrier_eV": 0.84, "interface_energy_J_per_m2": 0.84, "rough_electron_barriers_at_the_semiconductors_upper_and_lower_faces_from_the_field_in_its_middle_eV": [0.56, 0.21], "k_mesh": [4, 4, 1], "largest_force_eV_per_angstrom": 0.072, "relaxation_settled": true, "thickest_mixed_layer_angstrom": 2.3, "contact_atoms": 75, "contact_atoms_over_3.6_angstrom_from_the_semiconductors": 44, "structure_from_the_learned_potential": {"lattice_angstrom": [[4.01, 5.671, 0.0], [-8.019, 5.671, 0.0], [3.975, -2.552, 42.751]], "species": ["Ti", "Ti", "Ti", "Ti", "Si", "Si", "Si", "Si", "Si", "Si", "Si", "Si", "Ga", "Ti", "Ti", "Ti", "Ti", "Ti", "Ti", "Ti", "As", "Ti", "Ti", "Ga", "As", "As", "As", "Ga", "As", "As", "Ga", "Ga", "As", "Ga", "Ga", "Ga", "Ga", "As", "As", "As", "Ga", "As", "Ga", "As", "Ga", "As", "Ga", "As", "Ga", "As", "Ga", "As", "Ga", "As", "Ga", "As", "Ga", "As", "Ga", "As", "Ga", "As", "Ga", "As", "Ga", "As", "Ga", "As", "Ga", "As", "Ga", "As", "Ga", "As", "Ga", "As", "Ga", "As", "Ga", "As", "Ga", "As", "As", "As", "As", "Ga", "Ga", "Ga", "Ga", "As", "Ga", "As", "Ga", "As", "As", "Ga", "Ti", "Ti", "Ga", "As", "Ga", "As", "Ga", "As", "As", "As", "Ti", "Ti", "Ti", "Ti", "Ti", "Ti", "Ti", "Ti", "Ti", "Si", "Si", "Si", "Si", "Ti", "Ti", "Ti", "Ti", "Ti", "Ti", "Ti", "Ti", "Ti", "Ti", "Ti", "Si", "Si", "Si", "Si", "Si", "Si", "Si", "Si", "Ti", "Ti", "Ti", "Ti", "Ti", "Ti", "Ti", "Ti", "Ti", "Ti", "Si", "Si", "Si", "Si", "Ti", "Ti", "Ti", "Ti", "Ti", "Ti"], "cartesian_positions_angstrom": [[0.08, 7.246, -16.943], [-1.917, 8.684, -16.928], [2.038, 5.798, -16.875], [-3.958, 10.059, -16.862], [0.24, 1.185, -16.494], [-4.108, 7.589, -16.465], [-3.673, 4.045, -16.353], [-0.228, 4.775, -16.346], [-1.7, 6.769, -15.329], [-2.235, 1.995, -15.087], [-6.143, 4.757, -15.065], [2.243, 3.997, -15.051], [-5.958, 7.207, -14.818], [0.016, 2.919, -14.504], [-3.908, 5.869, -14.413], [-1.943, 4.397, -14.227], [3.602, 5.813, -14.152], [-0.44, 8.687, -14.128], [-3.469, 8.62, -14.094], [0.515, 5.761, -14.05], [-1.813, 6.769, -13.014], [-6.034, 5.628, -12.609], [-5.995, 8.703, -12.598], [-1.745, 1.83, -12.55], [-0.196, 4.088, -12.116], [-3.73, 4.479, -12.12], [-4.14, 10.116, -11.902], [-1.896, 8.826, -11.592], [-6.018, 7.233, -10.29], [1.949, 7.089, -10.093], [0.012, 5.58, -10.056], [-4.027, 5.78, -10.003], [-1.948, 7.102, -9.886], [-4.005, 11.492, -9.851], [-6.004, 8.496, -8.061], [-2.034, 2.819, -8.046], [-1.968, 8.548, -7.928], [-4.004, 4.294, -8.045], [-0.009, 4.209, -8.041], [-3.987, 9.917, -8.004], [-4.01, 5.671, -6.015], [-2.005, 7.088, -6.015], [0.0, 0.0, -6.015], [-6.015, 7.088, -6.015], [0.0, 5.671, -6.015], [-2.005, 1.418, -6.015], [-2.005, 8.506, -4.01], [-4.01, 4.253, -4.01], [2.005, 2.835, -4.01], [-4.01, 9.924, -4.01], [-2.005, 2.835, -4.01], [0.0, 4.253, -4.01], [-4.01, 5.671, -2.005], [-2.005, 7.088, -2.005], [0.0, 0.0, -2.005], [-6.015, 7.088, -2.005], [0.0, 5.671, -2.005], [-2.005, 1.418, -2.005], [-2.005, 8.506, 0.0], [-4.01, 4.253, 0.0], [2.005, 2.835, 0.0], [-4.01, 9.924, 0.0], [-2.005, 2.835, 0.0], [0.0, 4.253, 0.0], [-4.01, 5.671, 2.005], [-2.005, 7.088, 2.005], [0.0, 0.0, 2.005], [-6.015, 7.088, 2.005], [0.0, 5.671, 2.005], [-2.005, 1.418, 2.005], [-2.005, 8.506, 4.01], [-4.01, 4.253, 4.01], [2.005, 2.835, 4.01], [-4.01, 9.924, 4.01], [-2.005, 2.835, 4.01], [0.0, 4.253, 4.01], [-4.01, 5.671, 6.015], [-2.005, 7.088, 6.015], [0.0, 0.0, 6.015], [-6.015, 7.088, 6.015], [0.0, 5.671, 6.015], [-2.005, 1.418, 6.015], [-3.992, 9.833, 7.883], [-0.018, 4.275, 8.093], [-4.012, 4.289, 8.122], [-6.034, 8.525, 7.962], [-2.026, 2.871, 7.999], [-1.964, 8.445, 8.099], [-4.06, 11.439, 9.636], [-6.008, 7.069, 9.903], [-0.021, 5.681, 10.147], [1.973, 7.178, 10.069], [-3.911, 5.696, 10.202], [-1.951, 7.237, 10.298], [-3.754, 10.094, 11.647], [1.64, 3.109, 11.622], [2.198, 5.758, 12.136], [-1.744, 8.939, 12.399], [-0.33, 4.91, 12.622], [-3.48, 4.435, 12.61], [-4.193, 7.814, 12.751], [-0.039, 1.678, 12.966], [-2.278, 2.196, 13.975], [-1.728, 7.165, 14.298], [-6.274, 5.034, 14.387], [2.314, 4.298, 14.411], [-6.014, 7.502, 14.718], [-4.001, 6.074, 14.741], [-1.964, 4.707, 14.76], [-0.001, 3.312, 14.924], [-0.386, 9.034, 15.187], [0.486, 6.046, 15.202], [3.588, 6.164, 15.35], [-3.514, 8.856, 15.377], [-2.092, 2.37, 16.925], [-3.362, 4.838, 16.953], [-4.623, 7.344, 16.971], [-0.602, 4.611, 16.986], [0.681, 1.98, 16.996], [-1.847, 7.04, 16.997], [-6.098, 5.176, 17.044], [2.148, 4.171, 17.054], [0.506, 6.081, 18.68], [-3.518, 8.89, 18.665], [-0.433, 8.983, 18.662], [3.57, 6.148, 18.682], [-3.982, 6.1, 19.168], [0.034, 3.282, 19.155], [-1.976, 4.697, 19.168], [-5.983, 7.521, 19.194], [-1.743, 7.158, 19.623], [2.27, 4.318, 19.642], [-2.2, 2.237, 19.615], [-6.219, 5.05, 19.636], [-3.745, 4.317, 21.02], [0.26, 1.486, 21.031], [-0.202, 5.063, 21.021], [-4.209, 7.898, 21.035], [0.03, 7.527, 21.475], [-3.976, 10.363, 21.482], [-1.971, 8.938, 21.489], [2.034, 6.116, 21.481], [-2.445, 6.148, 21.977], [1.565, 3.313, 21.978], [-1.504, 3.237, 21.98], [-5.513, 6.069, 21.984], [-3.865, 4.151, 23.66], [0.139, 1.308, 23.696], [1.415, 7.394, 23.667], [-2.566, 10.203, 23.663], [-1.368, 7.662, 23.678], [2.643, 4.839, 23.647], [-0.088, 5.231, 23.667], [-4.093, 8.055, 23.703], [-1.508, 3.233, 25.351], [-5.513, 6.067, 25.342], [-2.456, 6.132, 25.354], [1.535, 3.271, 25.238]]}, "structure_relaxed_in_r2scan": {"lattice_angstrom": [[4.01, 5.671, 0.0], [-8.019, 5.671, 0.0], [3.976, -2.529, 42.715]], "species": ["Ti", "Ti", "Ti", "Ti", "Si", "Si", "Si", "Si", "Si", "Si", "Si", "Si", "Ga", "Ti", "Ti", "Ti", "Ti", "Ti", "Ti", "Ti", "As", "Ti", "Ti", "Ga", "As", "As", "As", "Ga", "As", "As", "Ga", "Ga", "As", "Ga", "Ga", "Ga", "Ga", "As", "As", "As", "Ga", "As", "Ga", "As", "Ga", "As", "Ga", "As", "Ga", "As", "Ga", "As", "Ga", "As", "Ga", "As", "Ga", "As", "Ga", "As", "Ga", "As", "Ga", "As", "Ga", "As", "Ga", "As", "Ga", "As", "Ga", "As", "Ga", "As", "Ga", "As", "Ga", "As", "Ga", "As", "Ga", "As", "As", "As", "As", "Ga", "Ga", "Ga", "Ga", "As", "Ga", "As", "Ga", "As", "As", "Ga", "Ti", "Ti", "Ga", "As", "Ga", "As", "Ga", "As", "As", "As", "Ti", "Ti", "Ti", "Ti", "Ti", "Ti", "Ti", "Ti", "Ti", "Si", "Si", "Si", "Si", "Ti", "Ti", "Ti", "Ti", "Ti", "Ti", "Ti", "Ti", "Ti", "Ti", "Ti", "Si", "Si", "Si", "Si", "Si", "Si", "Si", "Si", "Ti", "Ti", "Ti", "Ti", "Ti", "Ti", "Ti", "Ti", "Ti", "Ti", "Si", "Si", "Si", "Si", "Ti", "Ti", "Ti", "Ti", "Ti", "Ti"], "cartesian_positions_angstrom": [[0.071, 7.222, -16.924], [-1.9, 8.67, -16.935], [2.03, 5.783, -16.889], [-3.957, 10.044, -16.848], [0.226, 1.168, -16.489], [-4.073, 7.57, -16.464], [-3.678, 4.029, -16.346], [-0.228, 4.757, -16.35], [-1.723, 6.76, -15.314], [-2.221, 1.973, -15.095], [-6.124, 4.726, -15.069], [2.243, 3.999, -15.031], [-5.944, 7.204, -14.83], [0.012, 2.894, -14.484], [-3.898, 5.852, -14.404], [-1.943, 4.372, -14.246], [3.598, 5.83, -14.125], [-0.435, 8.636, -14.103], [-3.452, 8.588, -14.071], [0.493, 5.762, -14.05], [-1.801, 6.71, -12.989], [-6.035, 5.607, -12.676], [-5.987, 8.693, -12.581], [-1.843, 1.839, -12.582], [-0.211, 4.039, -12.096], [-3.76, 4.481, -12.08], [-4.088, 10.082, -11.875], [-1.876, 8.804, -11.614], [-6.035, 7.24, -10.276], [1.937, 7.103, -10.104], [-0.002, 5.574, -10.079], [-4.036, 5.804, -9.999], [-1.955, 7.124, -9.873], [-4.019, 11.501, -9.851], [-6.012, 8.49, -8.067], [-2.032, 2.816, -8.056], [-1.976, 8.564, -7.924], [-4.0, 4.302, -8.038], [-0.012, 4.217, -8.034], [-4.003, 9.924, -7.992], [-4.01, 5.671, -6.015], [-2.005, 7.088, -6.015], [0.0, 0.0, -6.015], [-6.015, 7.088, -6.015], [0.0, 5.671, -6.015], [-2.005, 1.418, -6.015], [-2.005, 8.506, -4.01], [-4.01, 4.253, -4.01], [2.005, 2.835, -4.01], [-4.01, 9.924, -4.01], [-2.005, 2.835, -4.01], [0.0, 4.253, -4.01], [-4.01, 5.671, -2.005], [-2.005, 7.088, -2.005], [0.0, 0.0, -2.005], [-6.015, 7.088, -2.005], [0.0, 5.671, -2.005], [-2.005, 1.418, -2.005], [-2.005, 8.506, 0.0], [-4.01, 4.253, 0.0], [2.005, 2.835, 0.0], [-4.01, 9.924, 0.0], [-2.005, 2.835, 0.0], [0.0, 4.253, 0.0], [-4.01, 5.671, 2.005], [-2.005, 7.088, 2.005], [0.0, 0.0, 2.005], [-6.015, 7.088, 2.005], [0.0, 5.671, 2.005], [-2.005, 1.418, 2.005], [-2.005, 8.506, 4.01], [-4.01, 4.253, 4.01], [2.005, 2.835, 4.01], [-4.01, 9.924, 4.01], [-2.005, 2.835, 4.01], [0.0, 4.253, 4.01], [-4.01, 5.671, 6.015], [-2.005, 7.088, 6.015], [0.0, 0.0, 6.015], [-6.015, 7.088, 6.015], [0.0, 5.671, 6.015], [-2.005, 1.418, 6.015], [-4.007, 9.848, 7.884], [-0.024, 4.284, 8.078], [-4.012, 4.302, 8.117], [-6.047, 8.53, 7.971], [-2.03, 2.867, 8.02], [-1.972, 8.471, 8.086], [-4.086, 11.44, 9.656], [-6.037, 7.083, 9.914], [-0.023, 5.716, 10.13], [1.972, 7.19, 10.111], [-3.935, 5.716, 10.235], [-1.96, 7.244, 10.244], [-3.759, 10.089, 11.654], [1.582, 3.043, 11.709], [2.164, 5.685, 12.19], [-1.768, 8.888, 12.378], [-0.393, 4.914, 12.536], [-3.502, 4.434, 12.582], [-4.24, 7.883, 12.765], [-0.006, 1.56, 12.993], [-2.209, 2.167, 14.044], [-1.664, 7.19, 14.343], [-6.223, 5.036, 14.365], [2.366, 4.284, 14.449], [-6.001, 7.503, 14.706], [-3.951, 6.136, 14.726], [-1.948, 4.722, 14.681], [0.043, 3.356, 14.839], [-0.336, 9.082, 15.043], [0.509, 6.044, 15.198], [3.607, 6.142, 15.354], [-3.446, 8.895, 15.412], [-2.064, 2.392, 16.917], [-3.344, 4.825, 16.9], [-4.609, 7.379, 16.945], [-0.615, 4.601, 16.94], [0.668, 1.988, 16.96], [-1.87, 7.005, 17.002], [-6.052, 5.242, 17.024], [2.117, 4.146, 17.048], [0.5, 6.081, 18.643], [-3.52, 8.906, 18.65], [-0.439, 8.978, 18.609], [3.574, 6.143, 18.64], [-3.976, 6.104, 19.111], [0.029, 3.284, 19.112], [-1.98, 4.699, 19.125], [-5.981, 7.526, 19.156], [-1.744, 7.157, 19.608], [2.26, 4.33, 19.62], [-2.206, 2.24, 19.581], [-6.205, 5.054, 19.611], [-3.758, 4.32, 20.979], [0.254, 1.49, 20.998], [-0.199, 5.068, 20.988], [-4.202, 7.896, 21.005], [0.031, 7.531, 21.454], [-3.977, 10.366, 21.455], [-1.97, 8.936, 21.48], [2.031, 6.126, 21.469], [-2.449, 6.139, 21.956], [1.57, 3.313, 21.93], [-1.507, 3.244, 21.948], [-5.517, 6.074, 21.945], [-3.881, 4.141, 23.623], [0.125, 1.305, 23.653], [1.408, 7.406, 23.642], [-2.582, 10.214, 23.632], [-1.359, 7.652, 23.653], [2.652, 4.84, 23.617], [-0.069, 5.247, 23.63], [-4.078, 8.062, 23.664], [-1.502, 3.255, 25.309], [-5.504, 6.074, 25.293], [-2.451, 6.134, 25.334], [1.538, 3.259, 25.192]]}}], "notes_on_the_results": {"notes": ["in cell 1 the two interfaces together are rich in the semiconductor's anions, as the search could choose among a face's endings and add atoms; a real contact with fewer to draw on could have another barrier", "the chemical potentials given are in the middle of the range that the two crystals allow; the search could add or remove atoms at those, as if from a reservoir, and the interface energy includes what that gained; had the two crystals been their only source, with pure elements left over, the same cells would give about 1.8 J/m², or less if those elements reacted in turn", "at electron barriers under 0.23 eV the Fermi level is inside r²SCAN's own conduction band, whose electrons may hold the barrier up", "in its cell the two crystals have mixed, so the interface isn't abrupt: the barrier there is that of the mixed layer found, and not of the contact's own crystal and face, and the interface energy includes the heat of that reaction, as far as this thin cell and short search let it go", "the calculated gap is 0.2 to 0.4 eV narrower than the measured one"]}, "run_times": ["structure search with the learned potential PET-MAD (158 atoms): 1,000 s on 16 vCPUs (AMD EPYC).", "r²SCAN relaxation in our DFT code (158 atoms): 239 s on 16 vCPUs (Intel Xeon).", "r²SCAN single point in our DFT code (158 atoms): 349 s on 60 vCPUs (AMD EPYC)."]}